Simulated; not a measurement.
{"formula": "Sr3PtAu", "space_group": "Cmmm", "property": "Mössbauer parameters", "of": {"nucleus": "197Au"}, "method": {"name": "r²SCAN", "program": "dft", "known_error": "Those of linear gold(I) were 11 to 38% too small, and those of square-planar gold(III) up to 1.9 mm/s off, most of all where the measured one is near zero."}, "notes": ["Spin–orbit coupling is left out, which can move the gradients at and beside Pt and Au. In our tests it moved some heavy elements' by next to nothing, and Bi's in Bi₂Se₃ by over half.", "Where the asymmetry is near 1, the signs and Vzz's axis say little.", "The line was fitted to shifts from −1.47 to +2.45 mm/s, so one outside that range may be further off."], "caution": "Some of these results are doubtful; see the notes after them.", "structure": {"cell": {"a": 10.55, "b": 14.982, "c": 4.307}, "sites": [["Sr", "4i", 0, 0.3467, 0], ["Sr", "8q", 0.1832, 0.1231, 0.5], ["Pt", "4e", 0.25, 0.25, 0], ["Au", "2a", 0, 0, 0], ["Au", "2c", 0.5, 0, 0.5]], "relaxed_in": "r²SCAN", "starting_structure": "a calculated one from the Alexandria database"}, "values": {"sites": {"Au1": {"isomer_shift_mm_per_s": null, "quadrupole_splitting_mm_per_s": -0.44, "Vzz_1e21_V_per_m2": -3.76, "asymmetry": 0.83, "Vzz_axis": "along b"}, "Au2": {"isomer_shift_mm_per_s": null, "quadrupole_splitting_mm_per_s": -2.22, "Vzz_1e21_V_per_m2": -20.4, "asymmetry": 0.41, "Vzz_axis": "along a"}}}, "ground_state": {"method": "r²SCAN", "program": "dft", "energy_above_hull_meV_per_atom": 104, "magnetic_order": "none"}, "notes_on_the_results": {"notes": ["The parameters are for atoms at rest. Velocities are for the γ ray of 77.3 keV. The splitting has the sign of eQVzz, for the ground level's tabulated quadrupole moment Q of +547 mb (Stone, IAEA, INDC(NDS)-0833, 2021). A site's number counts its element's sites in the structure's order.", "At Au1 the isomer shift comes out as +6.88 mm/s.", "At Au1, a coarser mesh of k-points changes the quadrupole splitting by 0.04 mm/s.", "At Au2 the isomer shift comes out as +6.78 mm/s.", "By Löwdin's projections in the DFT code, Au1's d orbitals hold 9.75 electrons, and dxy + dx²−y² − (dxz + dyz)/2 − dz² is −0.01, with z along the axis of Vzz; Au2's d orbitals hold 9.73 electrons, and dxy + dx²−y² − (dxz + dyz)/2 − dz² is −0.02, with z along the axis of Vzz. These counts move charge from anions to cations, so they compare only between sites with like neighbours, and to about 0.03 electron. A positive imbalance makes Vzz more positive, but uneven p orbitals, which aren't counted, often outweigh it.", "The isomer shift is against a source in Pt, from the density at the nucleus by a straight line that is fitted to the measured shifts of 12 sites. It misses those by nearly a fifth of their range, so the shift isn't given as a value.", "The remaining notes are on the crystal's structure and ground state.", "Another structure of this formula, one from Alexandria in space group P2_1/c, lies 87 meV per atom below the crystal."]}, "run_times": {"this_property": ["r²SCAN single point with electric field gradients (10 atoms, 1,152 k-points): 1.9 min on 4 vCPUs (Intel Xeon).", "r²SCAN single point with electric field gradients on a coarser k-mesh as a check (10 atoms, 576 k-points): 80 s on 4 vCPUs (Intel Xeon).", "r²SCAN single point (10 atoms, 288 k-points): 55 s on 4 vCPUs (Intel Xeon).", "Together these used 17 vCPU-minutes."]}}